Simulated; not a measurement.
{"formula": "Ba3SrIn4", "space_group": "P4/mmm", "property": "orbital make-up of the electronic states", "method": {"name": "r²SCAN, with Löwdin's projections of the states", "program": "our DFT code", "known_error": "In our tests on 61 crystals, our DFT code and VASP agreed within 0.05 eV on a centre and 1 point on a share nine times in ten, but another choice of orbitals often changes a share by 10 to 60% of itself, and typically moves a centre by 0.1 eV, or by 0.3 for an early metal's d and 0.7 for a metal's p."}, "notes": ["Our DFT code projects the states on free atoms' orbitals, made orthogonal by Löwdin's method, and our own script averages over energy, so counts and shares are approximate.", "A shell's centre is the mean energy of the middle 80% of its filled states, over all its element's atoms, and its marks are the means around their 10% and 90% points. Its count includes its share of the bonds, so a formally empty shell has one too.", "Energies are from the Fermi level, and states are counted down to −17 eV. A shell may have gaps between its marks, so its centre is a mean and needn't be a level. Weight in a distant band can pull a mark far out, and the centre too.", "Densities of states are of both spins, and are converged to about 5%, except beside narrow peaks and in dips. Those at the Fermi level are averaged over about 0.1 eV, so beside a steep edge they take in its tail.", "The rest of the states lies in shells that aren't named, such as most elements' outer s, or in no orbital, as between the atoms. Most metals' empty p shells aren't projected on, so their neighbours' counts and shares take in part of that weight.", "The empty d shells of Ba and Sr are projected on for the shares, and not for the counts.", "The d shells of Ba and Sr are wide enough to take in part of the neighbours' states, so their weight at the Fermi level can be too high.", "These states are calculated without spin–orbit coupling, which would split Ba 5p and In 5p."], "caution": "The crystal's structure or ground state is in some doubt; see the notes after the results.", "values": {"filled_shells": {"Ba 5p": {"electrons_per_atom": 6.0, "centre_eV": -14.18, "lower_mark_eV": -14.5, "upper_mark_eV": -14.0}, "In 5s": {"electrons_per_atom": 1.7, "centre_eV": -5.05, "lower_mark_eV": -6.0, "upper_mark_eV": -3.3}, "In 5p": {"electrons_per_atom": 2.6, "centre_eV": -1.14, "lower_mark_eV": -4.0, "upper_mark_eV": -0.4}}, "states_at_the_fermi_level_per_eV_per_atom": 0.11, "mean_states_per_eV_per_atom_in_ranges_from_the_fermi_level": {"−1.5 to 0 eV": 0.81, "−0.3 to 0 eV": 0.2, "0 to 0.3 eV": 0.48, "0 to 1.5 eV": 0.68}, "shares_at_the_fermi_level_percent": {"In 5p": 51, "Ba 5d": 29, "Sr 4d": 12, "In 5s": 4, "the rest": 5}, "states_at_the_fermi_level_per_eV_per_atom_of_its_element": {"Ba 5d": 0.088, "Sr 4d": 0.11, "In 5s": 0.008, "In 5p": 0.12}}, "structure": {"cell": {"a": 4.228, "c": 16.958}, "sites": [["Ba", "1a", 0, 0, 0], ["Ba", "2g", 0, 0, 0.2566], ["Sr", "1b", 0, 0, 0.5], ["In", "2h", 0.5, 0.5, 0.1254], ["In", "2h", 0.5, 0.5, 0.391]], "relaxed_in": "r²SCAN", "starting_structure": "a calculated one from the Alexandria database"}, "ground_state": {"method": "r²SCAN", "program": "our DFT code", "energy_above_hull_meV_per_atom": 41, "magnetic_order": "antiferromagnetic"}, "notes_on_the_results": {"notes": ["Within 1.5 eV of the Fermi level the density of states, per eV and atom and averaged over about 0.1 eV, is highest (1.25) at the upper end of that range. Within 1.5 eV of the Fermi level it is lowest (0.084) at −0.05 eV.", "The remaining notes are on the crystal's structure and ground state.", "Only some starts reach its moments, and DFT often gives such a metal moments that the real one lacks, so this one's may not be real."]}, "run_times": {"this_property": ["Our DFT code, r²SCAN single point with density of states, 4 runs (16 atoms, 108 k-points, 484-point k-mesh for the density of states, spin-polarised): 2.1 to 3.0 min each on 16 vCPUs (AMD EPYC), summing to 10 min.", "Of these, the runs added for the analysis of the shells (methods run: r²SCAN) used 83 vCPU-minutes.", "Of these, the runs added for the analysis of the Fermi level (methods run: r²SCAN) used 82 vCPU-minutes.", "A calculation may also rest on runs that weren't added for it."]}}